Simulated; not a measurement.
{"formula": "KZnF3", "space_group": "Pm-3m", "property": "relaxed structure and ground state", "method": {"name": "r²SCAN", "program": "VASP 6.6.1", "in_general": "The crystal is relaxed with density functional theory in VASP, a plane-wave PAW code, using r²SCAN, a meta-GGA functional, with spin. DFT starts from a learned potential's guess (PET-MAD or PET-OMat) where that lies near the starting structure, and from the starting structure too where the guess goes far. A few collinear magnetic orders are tried wherever a moment survives, and the relaxation keeps the starting symmetry unless such an order lowers it. All this is at 0 K, for perfectly ordered crystals, without zero-point energy, spin–orbit coupling, a Hubbard U or long-range dispersion forces. VASP gives the energies, forces and stresses, and our own optimiser moves the atoms and the cell, with the stress corrected for the finite cutoff."}, "structure": {"cell": {"a": 4.049}, "sites": [["K", "1a", 0, 0, 0], ["Zn", "1b", 0.5, 0.5, 0.5], ["F", "3c", 0, 0.5, 0.5]], "relaxed_in": "r²SCAN", "starting_structure": "a measured one from the Crystallography Open Database", "before_relaxation": {"space_group": "Pm-3m", "cell": {"a": 4.05}, "sites": [["K", "1a", 0, 0, 0], ["Zn", "1b", 0.5, 0.5, 0.5], ["F", "3c", 0, 0.5, 0.5]]}}, "values": {"volume_Å3_per_atom": 13.28, "density_g_per_cm3": 4.04, "formation_energy_eV_per_atom": -2.841, "cohesive_energy_eV_per_atom": 3.81, "band_gap_eV": 4.63, "least_direct_gap_eV": 6.58, "magnetic_order": "none"}, "measured": ["Measured at an unlisted temperature: a = 4.050 Å (Wyckoff, The Structure of Crystals, second edition, 1931; COD 5910077). Cells that old were often given in kX units, and so may be 0.2% too short. The relaxed volume is 0.1% smaller."], "notes_on_the_results": {"notes": ["Relaxed KZnF₃: space group Pm-3m, 5 atoms in the primitive cell, 13.28 Å³ per atom, 4.04 g/cm³", "Neighbours: K has 12 F at 2.86 Å [KF₁₂ cuboctahedron]. Zn has 6 F at 2.02 Å [ZnF₆ octahedron]. F has 2 Zn at 2.02 Å (180° apart) and 4 K at 2.86 Å. The shortest K–Zn distance is 3.51 Å.", "Formation energy: −2.841 eV per atom, from bcc K (space group Im-3m), hcp Zn (space group P6_3/mmc) and F₂ molecules.", "Magnetism: no moments survive from a start with parallel spins.", "Band gap (r²SCAN): 4.63 eV, indirect, from R to Γ. The least direct gap is 6.58 eV, at Γ."]}, "run_times": {"this_calculation": ["VASP, r²SCAN single point, 2 runs (5 atoms): 37 s (5×5×5 k-mesh, spin-polarised, light settings) and 42 s (500 k-points) on 4 vCPUs (AMD EPYC).", "The learned potential PET-OMat, finite-difference Hessian to precondition DFT's relaxation (5 atoms): 10 s on 4 vCPUs (AMD EPYC).", "VASP, r²SCAN relaxation (5 atoms, 5×5×5 k-mesh, 2 steps): 69 s on 4 vCPUs (AMD EPYC).", "VASP, r²SCAN single point with band energies (5 atoms, 128 k-points, bands at 53 k-points): 65 s on 4 vCPUs (AMD EPYC).", "Together these used 15 vCPU-minutes."]}}